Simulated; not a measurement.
{"material": "amorphous SiO₂/largely crystalline HfO₂ with an oxide layer of 75% Lu and 25% Gd", "family": "dipole layers between amorphous silica and largely crystalline hafnia", "design": {"dopant": "Lu", "codopant": "Gd", "share": 25}, "added_cations_1e14_per_cm2": {"Gd": 1.81, "Lu": 5.44}, "method": "Learned potentials made this structure. NEP89 quenched the two films, and PET-MAD relaxed them, and then, with every mass set to 25 u, melted the middle of the stack at 5000 K, held it at 3200 K for 4.5 ps, cooled it to 1400 K in 9 ps and then to 100 K, and relaxed it. r²SCAN in VASP at 420 eV (PAW, Γ point, dipole correction) then relaxed it for up to 12 steps, towards 0.12 eV/Å. Atoms tagged 0 stayed where the potentials put them, and those tagged 2 moved as one body. A threshold shift is the vacuum step of a blank, which is the same stack with a layer of HfO₂, less this stack's. The learned potential is poor for open 4f shells, so it melted Y in place of Gd, and only the DFT relaxation tells the two apart. There Gd is trivalent, with its 4f electrons held in the core, so their levels are left out of the gap. Our DFT code has no PAW file of Eu, Gd or Yb with 4f in the core, so VASP calculated these cells. The undoped ones are our DFT code's.", "check_against_measurements": "This method missed its check: for six elements, differences between mean shifts were 0.32 V off, where 0.25 was allowed and predicting no change gives 0.44. That supports a large change's direction, and not its size. The other quantities are unchecked. Measured with Gd alone, in other stacks: about −0.35 V from a cap of unknown dose, though +0.11 V without the gate's silicon overlayer (Caraveo-Frescas et al., Applied Physics Letters, 2012). No measured shift was compared for Lu.", "limits": "There is no silicon channel, gate metal or fixed charge, and the layer was put at the interface by hand. The potentials have no explicit long-range electrostatics. PET-MAD's energies favour large dipoles more than r²SCAN's do, so it probably exaggerates differences between layers. The slab's free faces can set its gap. The melt's height is fixed by an assumed volume for each oxide, which the added thickness mostly repeats.", "note": "This is one small glass. Its step scatters from glass to glass by 0.6 to 1.2 V, depending on the layer, so only the mean of many is a prediction. A state's shares are of its weight inside VASP's PAW spheres, and another division would give other shares.", "zero_of_the_shifts": "The blank only adds HfO₂ to HfO₂, which should shift nothing, yet its vacuum step lies 0.26 ± 0.05 V from that of the stack with no layer, for an unknown cause. So the zero of these shifts is unsure by about that much, and those from the blank were mostly more negative than the measured ones.", "threshold_shift_of_all_cells_V": {"mean": -0.373, "standard_error": 0.072, "cells": 128, "mean_from_the_stack_with_no_layer": -0.108}, "r2SCAN": {"vacuum_step_hafnia_less_silica_eV": -1.927, "slab_gap_eV": 3.906, "highest_filled_state_shares": {"O": 0.98, "Si": 0.0, "Hf": 0.0, "Gd": 0.0, "Lu": 0.01}, "lowest_empty_state_shares": {"O": 0.18, "Si": 0.0, "Hf": 0.74, "Gd": 0.04, "Lu": 0.04}, "threshold_shift_V": 0.9, "largest_force_left_eV_per_angstrom": 0.106, "dopants": {"Gd": {"effective_coordination_number": 4.87, "oxygen_bond_angstrom": 2.284, "share_of_its_oxygens_on_Si": 0.55, "share_of_its_oxygens_on_Hf": 0.45}, "Lu": {"effective_coordination_number": 5.7, "oxygen_bond_angstrom": 2.192, "share_of_its_oxygens_on_Si": 0.41, "share_of_its_oxygens_on_Hf": 0.69}}, "Si_O_Si_bridges": 40, "oxygens_on_one_Si": 16, "O_O_bonds": 0}, "structure_from_the_learned_potentials": {"cell_angstrom": [10.5, 10.5, 29.0], "elements": "O Si O Si O O O O O O Si O Si O O O O Si O Si O O O Si O O Si O O O O Si Si Si O O Si O Si O O O O O O O Si Si Si O Si O Si Si O Si O O O O Si O Si Si O O O O O O Si O O Hf O O O O O O O Hf O O Hf O O Hf Hf Hf Hf O O O O O Hf O O O O O Hf O Hf Hf Hf O Hf O Hf Hf O O O Hf O Hf Hf O O O O Hf O O O O O O Hf O O Hf O O Hf O O Hf Hf O O O Gd O O O Lu Lu O Lu O O Lu O O Gd O Lu O Lu O O", "tags": "10001100010110110101101110011001111100011100111000100111100001000000010011211212221112221112221121211221212112211211211221221222211222112112221111111111111111111111", "positions_angstrom": [[1.062, 3.004, 10.326], [8.499, 0.38, 6.375], [6.005, 5.307, 7.968], [9.253, 5.872, 6.91], [8.512, 10.348, 16.195], [7.162, 3.559, 9.544], [2.183, 1.842, 8.156], [8.112, 10.235, 7.818], [0.698, 2.908, 6.236], [6.052, 9.097, 9.416], [9.8, 2.844, 7.083], [0.021, 5.416, 9.868], [1.004, 1.774, 9.272], [5.594, 0.103, 7.349], [2.944, 3.046, 14.505], [8.416, 7.697, 15.528], [1.512, 9.627, 7.825], [5.459, 10.15, 10.577], [10.091, 1.973, 8.419], [9.338, 6.568, 9.777], [4.706, 4.284, 10.071], [7.318, 10.379, 5.363], [6.261, 0.898, 9.78], [4.963, 4.224, 11.698], [9.785, 7.738, 10.776], [7.854, 5.862, 6.078], [1.434, 7.113, 6.061], [3.978, 7.86, 13.707], [2.491, 8.458, 9.826], [1.994, 0.681, 5.796], [9.397, 4.352, 7.449], [2.388, 5.927, 16.396], [2.29, 9.816, 10.752], [3.908, 2.11, 13.556], [0.989, 4.787, 12.244], [5.93, 9.826, 12.035], [5.011, 2.874, 6.16], [5.503, 6.865, 5.86], [4.252, 7.87, 5.868], [8.006, 5.873, 10.44], [5.634, 6.149, 14.911], [1.242, 0.448, 10.178], [9.069, 6.907, 8.174], [4.816, 9.271, 5.152], [5.287, 1.549, 14.199], [4.346, 5.43, 12.616], [7.758, 4.316, 10.837], [2.5, 8.381, 8.216], [2.096, 2.129, 6.552], [8.59, 2.023, 6.353], [4.315, 6.346, 13.968], [5.71, 4.23, 5.579], [5.738, 3.947, 8.844], [0.196, 4.215, 10.94], [6.575, 4.224, 11.965], [8.396, 9.295, 14.966], [9.18, 3.701, 11.341], [1.685, 7.072, 7.681], [0.053, 6.23, 5.942], [9.991, 10.393, 6.069], [1.025, 9.971, 6.295], [4.204, 2.871, 12.166], [6.66, 10.376, 8.531], [6.28, 5.552, 6.367], [3.852, 8.416, 7.335], [5.303, 1.534, 5.278], [3.381, 3.003, 6.126], [5.571, 2.79, 7.705], [1.128, 8.597, 5.466], [8.211, 7.846, 19.782], [5.718, 0.02, 5.726], [2.946, 6.941, 5.375], [3.104, 5.721, 14.955], [10.04, 1.485, 19.752], [6.49, 9.254, 22.028], [1.428, 7.875, 19.431], [6.47, 8.099, 17.731], [6.487, 4.007, 22.029], [6.786, 2.938, 18.097], [8.24, 3.681, 23.84], [8.24, 8.933, 23.841], [4.738, 5.122, 22.323], [1.301, 0.126, 20.24], [9.905, 2.916, 18.141], [8.36, 4.122, 18.505], [9.988, 9.256, 22.025], [1.246, 1.239, 23.788], [8.238, 10.37, 22.315], [1.198, 4.155, 14.141], [2.882, 1.387, 19.754], [10.04, 6.47, 16.309], [9.992, 1.281, 21.834], [4.74, 1.239, 23.787], [2.986, 4.008, 22.03], [4.746, 10.244, 16.271], [8.335, 5.277, 16.516], [4.74, 10.369, 22.316], [6.21, 5.498, 18.018], [1.237, 3.679, 23.848], [8.309, 2.708, 20.069], [1.599, 7.311, 16.576], [6.489, 6.532, 21.838], [2.988, 7.785, 23.419], [6.525, 0.306, 18.162], [2.988, 2.532, 23.415], [6.831, 6.604, 16.359], [9.989, 2.535, 23.416], [10.078, 5.546, 18.278], [4.812, 3.767, 18.124], [1.234, 8.932, 23.842], [1.239, 5.12, 22.322], [10.089, 6.96, 19.682], [2.85, 2.701, 18.011], [2.991, 1.285, 21.828], [8.21, 0.165, 20.182], [3.005, 6.616, 19.779], [4.735, 3.679, 23.843], [6.436, 6.753, 19.676], [4.899, 9.6, 18.288], [9.992, 4.004, 22.029], [8.232, 1.242, 23.785], [8.075, 5.368, 20.093], [1.245, 6.492, 23.792], [1.238, 10.372, 22.314], [4.714, 5.41, 20.166], [2.993, 6.535, 21.835], [2.987, 9.26, 22.033], [9.988, 6.531, 21.838], [8.241, 6.491, 23.793], [1.472, 0.049, 15.856], [6.629, 1.59, 19.783], [6.487, 1.282, 21.829], [4.74, 8.929, 23.841], [6.49, 7.783, 23.42], [3.816, 10.409, 10.702], [4.771, 2.595, 19.73], [9.989, 7.787, 23.417], [1.252, 2.605, 20.033], [4.562, 7.894, 19.399], [6.487, 2.534, 23.413], [8.241, 5.121, 22.32], [4.739, 6.489, 23.797], [10.101, 0.157, 18.303], [1.33, 5.414, 20.177], [0.195, 7.695, 12.655], [3.054, 0.708, 13.533], [6.878, 9.602, 14.54], [9.689, 9.339, 13.931], [1.186, 4.005, 18.481], [3.179, 1.319, 16.3], [3.188, 5.525, 17.796], [4.887, 9.75, 13.775], [1.589, 9.367, 12.174], [4.795, 0.081, 20.124], [0.884, 0.435, 13.909], [0.298, 2.49, 14.039], [9.865, 7.998, 17.739], [6.5, 1.11, 16.01], [4.918, 2.663, 16.536], [1.138, 9.397, 17.706], [0.092, 6.14, 14.374], [8.335, 9.493, 18.297], [3.037, 10.493, 18.176], [1.183, 4.776, 16.275]]}, "structure_after_r2SCAN": {"cell_angstrom": [10.5, 10.5, 29.0], "elements": "O Si O Si O O O O O O Si O Si O O O O Si O Si O O O Si O O Si O O O O Si Si Si O O Si O Si O O O O O O O Si Si Si O Si O Si Si O Si O O O O Si O Si Si O O O O O O Si O O Hf O O O O O O O Hf O O Hf O O Hf Hf Hf Hf O O O O O Hf O O O O O Hf O Hf Hf Hf O Hf O Hf Hf O O O Hf O Hf Hf O O O O Hf O O O O O O Hf O O Hf O O Hf O O Hf Hf O O O Gd O O O Lu Lu O Lu O O Lu O O Gd O Lu O Lu O O", "tags": "10001100010110110101101110011001111100011100111000100111100001000000010011211212221112221112221121211221212112211211211221221222211222112112221111111111111111111111", "positions_angstrom": [[1.105, 3.014, 10.301], [8.499, 0.38, 6.375], [6.005, 5.307, 7.968], [9.253, 5.872, 6.91], [8.86, 10.382, 16.08], [7.186, 3.588, 9.53], [2.183, 1.842, 8.156], [8.112, 10.235, 7.818], [0.698, 2.908, 6.236], [6.049, 9.118, 9.425], [9.8, 2.844, 7.083], [0.089, 5.454, 9.869], [1.006, 1.778, 9.265], [5.594, 0.103, 7.349], [3.224, 3.088, 14.479], [8.761, 7.731, 15.436], [1.512, 9.627, 7.825], [5.487, 10.214, 10.556], [10.091, 1.973, 8.419], [9.393, 6.598, 9.763], [4.733, 4.322, 10.062], [7.318, 10.379, 5.363], [6.312, 0.934, 9.755], [5.062, 4.259, 11.662], [9.866, 7.785, 10.73], [7.854, 5.862, 6.078], [1.434, 7.113, 6.061], [4.258, 7.924, 13.702], [2.525, 8.484, 9.829], [1.994, 0.681, 5.796], [9.397, 4.352, 7.449], [2.718, 5.964, 16.307], [2.367, 9.877, 10.711], [4.163, 2.135, 13.512], [1.113, 4.776, 12.216], [5.962, 9.916, 12.011], [5.011, 2.874, 6.16], [5.503, 6.865, 5.86], [4.252, 7.87, 5.868], [8.075, 5.897, 10.435], [5.986, 6.212, 14.77], [1.252, 0.454, 10.172], [9.069, 6.907, 8.174], [4.816, 9.271, 5.152], [5.587, 1.623, 14.08], [4.496, 5.499, 12.554], [7.826, 4.338, 10.808], [2.5, 8.381, 8.216], [2.096, 2.129, 6.552], [8.59, 2.023, 6.353], [4.61, 6.402, 13.904], [5.71, 4.23, 5.579], [5.738, 3.947, 8.844], [0.272, 4.237, 10.926], [6.665, 4.236, 11.953], [8.711, 9.32, 14.866], [9.251, 3.738, 11.326], [1.685, 7.072, 7.681], [0.053, 6.23, 5.942], [9.991, 10.393, 6.069], [1.025, 9.971, 6.295], [4.319, 2.895, 12.109], [6.66, 10.376, 8.531], [6.28, 5.552, 6.367], [3.852, 8.416, 7.335], [5.303, 1.534, 5.278], [3.381, 3.003, 6.126], [5.571, 2.79, 7.705], [1.128, 8.597, 5.466], [8.578, 7.898, 19.622], [5.718, 0.02, 5.726], [2.946, 6.941, 5.375], [3.452, 5.74, 14.896], [10.425, 1.547, 19.591], [6.892, 9.318, 21.849], [1.801, 7.923, 19.317], [6.852, 8.153, 17.571], [6.889, 4.071, 21.85], [7.165, 3.015, 17.951], [8.642, 3.745, 23.661], [8.642, 8.996, 23.662], [5.14, 5.186, 22.144], [1.701, 0.173, 20.062], [10.31, 2.98, 18.013], [8.755, 4.169, 18.36], [10.39, 9.319, 21.846], [1.648, 1.303, 23.609], [8.64, 10.434, 22.136], [1.472, 4.165, 14.097], [3.271, 1.452, 19.601], [10.385, 6.536, 16.231], [10.394, 1.345, 21.654], [5.142, 1.303, 23.608], [3.388, 4.072, 21.851], [5.108, 10.316, 16.146], [8.697, 5.342, 16.428], [5.142, 10.433, 22.136], [6.541, 5.563, 17.862], [1.639, 3.743, 23.669], [8.7, 2.767, 19.91], [1.954, 7.361, 16.494], [6.891, 6.595, 21.659], [3.39, 7.849, 23.24], [6.909, 0.368, 18.015], [3.39, 2.596, 23.236], [7.179, 6.646, 16.227], [10.391, 2.599, 23.237], [10.46, 5.599, 18.166], [5.187, 3.828, 17.994], [1.636, 8.996, 23.663], [1.641, 5.184, 22.143], [10.454, 7.022, 19.539], [3.231, 2.763, 17.899], [3.393, 1.349, 21.648], [8.596, 0.23, 20.023], [3.387, 6.691, 19.628], [5.136, 3.743, 23.664], [6.81, 6.805, 19.512], [5.294, 9.668, 18.142], [10.394, 4.068, 21.85], [8.634, 1.306, 23.606], [8.449, 5.422, 19.925], [1.647, 6.556, 23.612], [1.639, 10.435, 22.135], [5.106, 5.482, 20.017], [3.395, 6.599, 21.656], [3.389, 9.324, 21.854], [10.39, 6.595, 21.659], [8.642, 6.555, 23.614], [1.814, 0.091, 15.83], [7.023, 1.654, 19.619], [6.889, 1.346, 21.65], [5.142, 8.993, 23.662], [6.892, 7.847, 23.241], [3.858, 10.508, 10.605], [5.168, 2.641, 19.581], [10.391, 7.851, 23.238], [1.638, 2.65, 19.895], [4.936, 7.953, 19.223], [6.889, 2.598, 23.234], [8.643, 5.185, 22.141], [5.141, 6.552, 23.618], [10.466, 0.199, 18.177], [1.742, 5.461, 20.028], [0.435, 7.691, 12.546], [3.327, 0.723, 13.601], [7.204, 9.618, 14.405], [10.008, 9.369, 13.852], [1.577, 4.057, 18.369], [3.519, 1.362, 16.203], [3.53, 5.564, 17.7], [5.157, 9.788, 13.835], [1.776, 9.445, 12.179], [5.2, 0.132, 19.97], [1.167, 0.433, 13.914], [0.593, 2.494, 14.053], [10.249, 8.073, 17.632], [6.891, 1.244, 15.854], [5.255, 2.725, 16.42], [1.52, 9.459, 17.657], [0.424, 6.168, 14.328], [8.708, 9.553, 18.153], [3.434, 10.556, 18.05], [1.514, 4.815, 16.196]]}, "run_times": ["melt and quench of 2 cells with the learned potential PET-MAD, 64 runs (164 atoms): 4,223 to 5,994 s each on 4 vCPUs (AMD EPYC).", "r²SCAN relaxation in VASP, 128 runs (164 atoms): 2,207 to 19,687 s each on 16 vCPUs (AMD EPYC, Intel Xeon).", "HSE06 single point in VASP, 4 runs (164 atoms): 1,446 to 2,193 s each on 16 vCPUs (AMD EPYC)."]}